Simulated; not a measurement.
{"formula": "LaPtAuSn2", "space_group": "P4/nmm", "property": "optical response and colour of a metal", "method": {"name": "r²SCAN", "program": "dft", "known_error": "In our tests on 21 metals, its reflectance near 633 nm missed the measured one by 4 percentage points in the median, but by 19 to 28 in copper, TiN and AuAl₂, and in an earlier test by 38 in VN."}, "notes": ["The spectrum is that of independent particles, without local fields or spin–orbit coupling. The free electrons' damping isn't calculated, but taken as 0.1 eV. The transitions between bands are smeared by 0.1 eV, and their lifetimes, which would smooth peaks and dips, are left out.", "A reflectance is a flat surface's at normal incidence, and the colour is that of its mirror reflection in daylight. They and ε are means over polarisations. The film is free-standing and has that mean ε, and the sunlight is AM1.5G. The sphere is far smaller than the wavelength, and a value for a range is a mean over photon energy.", "r²SCAN puts the filled d bands of Au too high, so any transitions from them begin too low, in a true metal by some tenths of an eV. r²SCAN misplaces the f levels of La, so the transitions from or to them are unreliable.", "The lowest plasmon is taken as the first energy at which ε₁ rises through zero with an ε₂ under 2, or under 5 if that zero is sharp. The strongest peak of energy loss can lie far higher. Over 8 eV ε₁ often grazes zero, so the plasmon can be many eV wide, and another zero could have counted. Its energy hasn't been tested against measurement."], "values": {"unscreened_plasma_energy_of_free_electrons_eV": 5.0, "least_unscreened_plasma_energy_over_polarisations_eV": 4.17, "polarisation_of_plasmon_and_onset": "across c", "lowest_plasmon_eV": 11.99, "interband_onset_eV": null, "reflectance_percent": {"450 nm": 46, "550 nm": 50, "633 nm": 49, "650 nm": 49}, "permittivity_at_633_nm": {"ε1": 1.6, "ε2": 17}, "interband_ε2": {"0.5 eV": 35, "0.75 eV": 28, "1 eV": 18, "1.25 eV": 15, "1.5 eV": 17, "2 eV": 17, "3 eV": 12, "5 eV": 7.0}, "colour_CIELAB": {"L*": 76, "a*": -2, "b*": 3, "C*": 4}, "sunlight_absorbed_by_an_opaque_piece_percent": 44, "daylight_through_a_10_nm_film_percent": 27, "width_of_hyperbolic_range_eV": 0.0, "absorption_of_a_small_sphere_in_water_um2_per_um3": {"400 to 700 nm": 17, "700 to 1350 nm": 7.7}, "mean_interband_ε2_from_800_to_2500_nm": 21}, "structure": {"origin_choice": 2, "cell": {"a": 4.649, "c": 10.838}, "sites": [["La", "2c", 0.25, 0.25, 0.2475], ["Pt", "2c", 0.25, 0.25, 0.6215], ["Au", "2a", 0.75, 0.25, 0], ["Sn", "2b", 0.75, 0.25, 0.5], ["Sn", "2c", 0.25, 0.25, 0.8618]], "relaxed_in": "r²SCAN", "starting_structure": "a guess, made by putting other elements into a known structure and scaling its cell"}, "ground_state": {"method": "r²SCAN", "program": "dft", "energy_above_hull_meV_per_atom": 0, "magnetic_order": "none"}, "notes_on_the_results": {"notes": ["The free electrons' plasma energy is 5.00 eV (5.4 across c and 4.2 along c). The plasmon is given for light polarised across c, where the crystal conducts best. That polarisation's ε₁ first rises through zero at 1.34 eV, but with an ε₂ of 17 that is too damped to count as a plasmon. The lowest zero that is sharp, or has little loss, is the plasmon at 11.99 eV.", "For light polarised across c, the ε₂ of the transitions between bands is already over 1 at 0.3 eV, the lowest energy that is looked at, so no onset is given. A clear window, in which it stays under 1 just above the plasmon, is looked for only where the plasmon lies under 5 eV.", "At 633 nm, depending on the polarisation, it reflects 51% across c and 47% along c, a contrast of 4 points.", "The absorption of a small sphere of it in water has no strong, clear peak between 0.5 and 5 eV, but rises to 66 μm² per μm³ by 5 eV. The sphere's plasmon needs ε₁ near −3.5 and a small ε₂.", "From 2.15 eV to 3.07 eV, ε₁ is negative for one polarisation and positive for another, and that is the widest of several such stretches. But to count as hyperbolic it has to be larger in size than ε₂ in both, and no such range is 0.05 eV wide. Within that stretch it comes nearest at 2.42 eV, where ε is −2.0 + 15i across c and 1.7 + 14i along c."]}, "run_times": {"this_property": ["r²SCAN single point with independent-particle optics (10 atoms, 256 k-points, 128-point k-mesh for the optics, 178 bands, k·p interpolation between the k-points): 3.1 min on 4 vCPUs (Intel Xeon)."]}}